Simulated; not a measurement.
{"guest": "Mo", "face": "RuAl(100)", "about": "Mo in place of Ru, from the face inwards. That bears on whether it gathers at the face of a growing film of RuAl, or is buried in it. The face was cut from the crystal with a = 2.99 Å, with Al outermost.", "method": "Plane-wave PAW DFT in VASP 6.6.1, with its usual datasets at 450 eV. rev-vdW-DF2 made the structures, from the proposals of the learned potential PET-MAD. RPBE, BEEF-vdW and r²SCAN+rVV10 are single points on those, with all lengths scaled to each one's own lattice. The face is an ideal one, in a small cell with no other defect, and energies are electronic unless they say otherwise. The slab is Al40Ru32, 11.8 Å thick with its lowest 24 atoms held, in a cell of 0.72 nm² by 25.5 Å. Its k-mesh is 3×3 for structures and 4×4 shifted for energies, which are extrapolated from a Gaussian smearing of 0.2 eV, and have a dipole correction. The slab's runs have no spin, and each state was tested for a magnet from one start in rev-vdW-DF2. Against rev-vdW-DF2's, lengths are +1.0% in RPBE, +0.6% in BEEF-vdW, -0.4% in r²SCAN+rVV10. The guest is counted from solid Mo, and the atom that it replaces from solid Ru, which needn't be in equilibrium with this compound.", "search": "One Ru atom was replaced in each of 2 of its planes. At each site, PET-MAD relaxed 32 starts up to 1.5 Å off the site, and DFT the lowest one or two that stayed within 2.4 Å of it and left the other atoms on theirs. Any structure in which whole planes of the film had slid was set aside, even if lower, since these values are for the unfaulted film. The guest may be lower between the atoms, on top of the face, or where a neighbour has filled the site, none of which is sought here, and nor is any barrier.", "known_errors": ["Our check against measurements, mostly quoted ones, had only lone atoms in pure metals, with no halogen and only two on a lattice site. It added the interstitials' zero-point energies. For the deepest H's energy against the enthalpy of solution in the bulk, in 14 cases (H), rev-vdW-DF2 was off by a mean 0.11 eV (24% of their mean size), and by 21% in the changes between them, which met our mark. The first figure is 42% in RPBE, 52% in BEEF-vdW and 23% in r²SCAN+rVV10. For the face's state against the deepest, beside the enthalpy of segregation, in 15 cases (C, S, Si and H), rev-vdW-DF2 was off by a mean 0.29 eV (23% of their mean size), and by 56% in the changes between them, which missed our mark. The first figure is 25% in RPBE, 25% in BEEF-vdW and 30% in r²SCAN+rVV10. Those on a lattice site were off by 0.70 eV (50%) and 0.75 eV (79%), against measurements that we had marked beforehand as weak.", "In random samples, the differences between a case's states and tops moved by a mean 0.01 eV (1% of their mean size) and at most 0.10 eV, in 174 cases, with two more k-points each way in rev-vdW-DF2. Lone atoms' formation energies then moved by a mean 0.01 eV (1% of their mean size) and at most 0.14 eV, in 171 cases. The Bader charges' grid wasn't tested.", "Our DFT code, a second code with its own datasets, differed on the energies between states and tops by a mean 0.02 eV (1% of their mean size) and at most 0.14 eV, in 122 cases, and in r²SCAN+rVV10 by a mean 0.02 eV (1% of their mean size) and at most 0.15 eV, in 122 cases. It didn't repeat the formation energies.", "On lattice sites, a larger slab moved those differences in rev-vdW-DF2 by a mean 0.11 eV (13% of their mean size) and at most 0.53 eV, in 18 cases, and the formation energies by a mean 0.09 eV (5% of their mean size) and at most 0.59 eV, in 20 cases.", "Between the atoms, a larger slab moved those differences in rev-vdW-DF2 by a mean 0.08 eV (4% of their mean size) and at most 0.37 eV, in 9 cases, and the formation energies by a mean 0.05 eV (4% of their mean size) and at most 0.20 eV, in 9 cases.", "With three times the starts, on the same potential, 1 of 119 states and 1 of 15 tops were new or over 0.05 eV lower."], "sites": [{"site_under_the_outermost_atoms_Å": 1.3, "the_guest_lies": "in the site", "formation_energy_eV": {"rev-vdW-DF2": 1.74, "RPBE": 1.72, "BEEF-vdW": 1.79, "r²SCAN+rVV10": 1.93, "range": "0.21 eV, 12% of their mean size", "signs": "agree"}, "energy_over_that_at_4.3_Å_eV": {"rev-vdW-DF2": 0.67, "RPBE": 0.67, "BEEF-vdW": 0.68, "r²SCAN+rVV10": 0.81, "range": "0.14 eV, 20% of their mean size", "signs": "agree"}, "in_rev-vdW-DF2": {"move_off_the_site_Å": 0.32, "height_over_the_clean_face's_outermost_atoms_Å": -1.57, "nearest_neighbours_Å": {"Ru": [2.46, 2.97, 2.97, 2.97, 2.97], "Al": [2.63, 2.63, 2.63, 2.63, 2.67, 2.67, 2.67, 2.67]}, "bader_charge_e": -0.7, "largest_move_of_a_film_atom_Å": 0.27, "it_and_its_neighbours_Å": "Mo 0.00 0.00 -1.57; Ru 0.00 0.00 -4.03; Al 2.31 0.00 -2.83; Al 0.00 2.31 -2.83; Al 0.00 -2.31 -2.83; Al -2.31 0.00 -2.83; Al -2.11 0.00 0.07; Al 0.00 -2.11 0.07; Al 0.00 2.11 0.07; Al 2.11 0.00 0.07; Ru 2.08 2.08 -1.22; Ru 2.08 -2.09 -1.22; Ru -2.09 2.09 -1.22; Ru -2.09 -2.09 -1.22"}}, {"site_under_the_outermost_atoms_Å": 4.3, "the_guest_lies": "in the site", "formation_energy_eV": {"rev-vdW-DF2": 1.07, "RPBE": 1.04, "BEEF-vdW": 1.11, "r²SCAN+rVV10": 1.12, "range": "0.08 eV, 7% of their mean size", "signs": "agree"}, "in_rev-vdW-DF2": {"move_off_the_site_Å": 0.18, "height_over_the_clean_face's_outermost_atoms_Å": -4.49, "nearest_neighbours_Å": {"Ru": [2.53, 2.91, 2.91, 2.91, 2.91], "Al": [2.66, 2.66, 2.66, 2.66, 2.78, 2.78, 2.78, 2.78]}, "bader_charge_e": -0.26, "largest_move_of_a_film_atom_Å": 0.27, "it_and_its_neighbours_Å": "Mo 0.00 0.00 -4.49; Ru 0.00 0.00 -7.02; Al -2.29 0.00 -5.83; Al 0.00 2.29 -5.83; Al 0.00 -2.29 -5.83; Al 2.29 0.00 -5.83; Al 0.00 2.16 -2.74; Al -2.16 0.00 -2.74; Al 2.16 0.00 -2.74; Al 0.00 -2.16 -2.74; Ru -2.05 2.05 -4.28; Ru 2.05 2.05 -4.28; Ru -2.05 -2.05 -4.28; Ru 2.05 -2.05 -4.28"}}], "run_times": ["rev-vdW-DF2 single points on a crystal at several volumes in VASP, 3 runs (1 to 2 atoms): 353 to 379 s each on 16 vCPUs (AMD EPYC).", "RPBE single points on a crystal at several volumes in VASP, 3 runs (1 to 2 atoms): 25 to 45 s each on 16 vCPUs (AMD EPYC).", "BEEF-vdW single points on a crystal at several volumes in VASP, 3 runs (1 to 2 atoms): 378 to 420 s each on 16 vCPUs (AMD EPYC).", "r²SCAN+rVV10 single points on a crystal at several volumes in VASP, 3 runs (1 to 2 atoms): 94 to 132 s each on 16 vCPUs (AMD EPYC).", "a search with the learned potential PET-MAD, 3 runs (72 atoms): 42 to 76 s each on 16 vCPUs (AMD EPYC).", "rev-vdW-DF2 relaxation of a slab in VASP, with the learned potential PET-MAD choosing the steps, 5 runs (72 atoms): 925 to 1,433 s each on 16 vCPUs (AMD EPYC, Intel Xeon).", "rev-vdW-DF2 single point on a slab in VASP, with Bader's charges by critic2, 3 runs (72 atoms): 542 to 871 s each on 16 vCPUs (AMD EPYC).", "RPBE, BEEF-vdW and r²SCAN+rVV10 single points on a slab in VASP, 3 runs (72 atoms): 2,734 to 3,224 s each on 16 vCPUs (AMD EPYC, Intel Xeon).", "rev-vdW-DF2 test for spin in VASP, 3 runs (72 atoms): 2,073 to 2,843 s each on 16 vCPUs (AMD EPYC)."]}